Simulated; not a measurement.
{"material": "amorphous Al₅₉Ti₃₁Si₁₀ oxide", "family": "optical oxide films and glasses", "design": {"base": "Al", "second": "Ti", "second_percent": 31, "third": "Si", "third_percent": 10, "fourth": null, "fourth_percent": 0}, "nominal_atomic_percent": {"Al": 21.81, "O": 63.03, "Si": 3.7, "Ti": 11.46}, "method": "One cell of this glass, which learned potentials quenched from the melt and DFT then relaxed. One cell's values scatter about the glass's. Springs kept the hot anions from pairing. So fast a quench leaves more disorder than a real glass has, and the composition may really crystallise or unmix. VASP then calculated the cells in r²SCAN+rVV10 at one k-point, without spin. A cell counts as relaxed if no force is over 0.15 eV/Å. A learned potential proposes how the ions follow a strain or a field, and directions in which it slides are pinned. That can leave one cell's modulus a fifth too high. The moduli are Voigt's averages, an upper bound. Neighbours are counted within 1.32 times the cation's usual distance to its three nearest anions, and their means are over the cations. The mean bond length averages each kind of bond's median. The formation energy is from the elements' crystals and molecules, whose runs had their own cutoff and k-meshes, with no correction. The electrons' responses are plain r²SCAN's. The spectrum is of independent electrons on a finer mesh, with the empty bands raised by HSE06's shift. Tauc's line is fitted where α is 30,000 to 200,000 per cm, and no gap is given where it ends well below the cells' lowest transitions. The index is at 633 nm, from ε∞ in a finite field, with that spectrum's dispersion.", "check_against_measurements": {"summary": "Against measurements on dense films and bulk glasses of oxides and oxynitrides, this method's mean error, and its root-mean-square error in a change, were: density 1% low and 5% (45 cases); Young's modulus 18% low and 21% (29 cases); index 1% high and 3% (34 cases); dielectric constant κ 3% low and 37% (76 cases); Tauc gap 13% low and 23% (31 cases, and 1 with no value). Over amorphous materials of all sorts, they were 1% high and 2% for 50 bond lengths, and 1% high and 13% for 53 coordination numbers. No formation energy or thermal conductivity was compared.", "properties": {"density": {"bar": "met", "least_change_taken_as_resolved": "12%"}, "Young's modulus": {"bar": "missed, with an error in a change of 21% (23% among films), against a bar of 11% and 64% for predicting no change", "least_change_taken_as_resolved": "26%"}, "refractive index": {"bar": "missed, with an error in a change of 4.1% among films, against a bar of 3.5% and 19% for predicting no change", "least_change_taken_as_resolved": "7%"}, "dielectric constant κ": {"bar": "missed, with an error in a change of 37% (45% among films), against a bar of 15% and 90% for predicting no change", "least_change_taken_as_resolved": "57%"}, "Tauc gap": {"bar": "missed, with an error in a change of 23%, against a bar of 9% and 39% for predicting no change", "least_change_taken_as_resolved": "26%"}, "mean bond length": {"bar": "missed, with an error in a change of 2.7% among films, against a bar of 2% and 22% for predicting no change", "least_change_taken_as_resolved": "4%"}, "mean coordination number": {"bar": "missed, with an error in a change of 13% (15% among films), against a bar of 10% and 69% for predicting no change", "least_change_taken_as_resolved": "17%"}}}, "atoms_in_the_cell": {"Al": 22, "O": 63, "Si": 3, "Ti": 12}, "density_g_per_cm3": 3.331, "youngs_modulus_gpa": 123.666, "mean_coordination": 4.676, "mean_bond_length_angstrom": 1.829, "formation_energy_ev_per_atom": -3.208, "static_dielectric_constant": 10.957, "refractive_index": 1.886, "tauc_gap_ev": 4.263, "bulk_modulus_gpa": 100.699, "shear_modulus_gpa": 47.736, "electronic_dielectric_constant": 3.436, "hse06_gap_between_levels_at_gamma_ev": 4.333, "failures": [], "structure_from_the_learned_potential": {"cubic_cell_side_angstrom": 10.414, "positions_angstrom": {"Al": [[1.255, 1.805, 6.896], [6.848, 5.373, 3.356], [10.348, 2.878, 9.575], [3.105, 10.004, 5.752], [3.159, 7.957, 3.577], [2.285, 2.584, 4.411], [9.067, 0.999, 5.422], [9.22, 5.31, 1.023], [8.764, 0.616, 0.751], [0.64, 7.034, 9.874], [1.209, 9.702, 0.354], [1.479, 4.145, 1.866], [6.831, 9.61, 8.905], [0.771, 7.72, 5.372], [3.659, 0.289, 2.614], [6.201, 10.318, 5.907], [2.077, 8.745, 8.057], [8.716, 5.146, 8.753], [3.804, 9.027, 0.541], [10.251, 1.523, 2.617], [6.235, 6.839, 9.643], [0.331, 7.283, 2.374]], "O": [[0.801, 3.207, 5.872], [8.291, 10.059, 2.242], [3.773, 6.973, 4.914], [2.618, 10.222, 1.3], [6.881, 7.308, 6.066], [6.924, 5.323, 9.017], [3.563, 1.902, 3.294], [7.867, 10.128, 5.429], [2.334, 1.242, 5.619], [4.278, 2.035, 8.584], [1.219, 3.336, 0.321], [3.148, 4.646, 2.18], [4.826, 9.913, 9.686], [8.949, 3.919, 10.348], [6.005, 0.288, 7.685], [1.191, 6.017, 5.565], [9.364, 1.34, 9.471], [8.775, 2.153, 1.731], [0.301, 5.507, 1.974], [5.503, 6.339, 2.773], [1.044, 2.813, 3.048], [2.485, 8.668, 9.832], [10.005, 3.99, 8.223], [0.114, 0.446, 1.183], [1.963, 5.899, 10.244], [1.095, 7.186, 8.207], [4.993, 9.777, 1.817], [4.708, 5.634, 6.957], [9.142, 7.611, 2.856], [8.455, 9.597, 8.187], [10.097, 0.881, 6.928], [6.829, 7.672, 0.638], [4.546, 6.662, 10.119], [1.699, 8.939, 6.219], [1.373, 7.784, 3.672], [3.274, 9.669, 3.982], [3.446, 7.642, 1.86], [5.536, 4.349, 1.116], [8.226, 2.495, 5.225], [10.007, 0.521, 4.044], [0.478, 8.13, 0.849], [3.694, 2.328, 0.767], [3.194, 10.301, 7.626], [6.156, 2.061, 1.953], [5.617, 1.359, 5.163], [8.018, 5.589, 4.617], [0.619, 9.835, 8.939], [1.463, 2.16, 8.595], [6.184, 8.019, 8.364], [4.832, 9.201, 5.935], [6.72, 2.727, 9.741], [3.955, 4.371, 9.293], [9.419, 6.315, 9.963], [9.414, 7.83, 5.41], [6.261, 3.411, 7.028], [7.341, 10.228, 0.069], [2.223, 4.852, 7.507], [6.809, 8.608, 3.495], [7.85, 4.884, 1.981], [3.2, 4.002, 4.92], [3.515, 7.616, 7.728], [9.03, 5.829, 7.05], [5.89, 3.922, 3.833]], "Si": [[4.507, 0.439, 8.419], [8.323, 6.627, 5.801], [9.689, 0.14, 8.376]], "Ti": [[3.048, 6.118, 8.836], [7.266, 3.237, 1.022], [5.705, 3.718, 8.658], [6.714, 9.144, 1.665], [0.528, 4.765, 6.783], [6.496, 2.894, 5.267], [4.336, 5.958, 1.52], [3.201, 5.471, 5.848], [2.927, 2.9, 9.726], [8.491, 9.031, 3.793], [5.173, 7.472, 6.702], [4.718, 3.079, 2.244]]}}, "structure_relaxed_by_dft": {"cubic_cell_side_angstrom": 10.406, "positions_angstrom": {"Al": [[1.258, 1.803, 6.892], [6.856, 5.352, 3.372], [10.342, 2.879, 9.573], [3.099, 10.001, 5.739], [3.135, 7.958, 3.564], [2.281, 2.595, 4.418], [9.077, 0.991, 5.405], [9.204, 5.305, 1.033], [8.765, 0.616, 0.748], [0.615, 7.038, 9.86], [1.211, 9.691, 0.346], [1.489, 4.156, 1.868], [6.827, 9.587, 8.9], [0.764, 7.719, 5.367], [3.646, 0.296, 2.601], [6.203, 10.318, 5.9], [2.07, 8.735, 8.041], [8.698, 5.139, 8.754], [3.804, 9.002, 0.537], [10.265, 1.529, 2.613], [6.218, 6.824, 9.623], [0.302, 7.28, 2.375]], "O": [[0.814, 3.212, 5.874], [8.292, 10.039, 2.242], [3.752, 6.998, 4.909], [2.622, 10.216, 1.276], [6.879, 7.341, 6.026], [6.909, 5.301, 9.031], [3.557, 1.905, 3.292], [7.867, 10.12, 5.413], [2.354, 1.254, 5.626], [4.278, 2.026, 8.584], [1.219, 3.333, 0.329], [3.154, 4.662, 2.187], [4.828, 9.884, 9.679], [8.943, 3.914, 10.346], [6.006, 0.282, 7.679], [1.186, 6.019, 5.571], [9.358, 1.343, 9.461], [8.778, 2.144, 1.738], [0.297, 5.503, 1.974], [5.524, 6.333, 2.792], [1.056, 2.827, 3.045], [2.486, 8.623, 9.816], [10.001, 3.998, 8.224], [0.122, 0.449, 1.177], [1.929, 5.888, 10.231], [1.068, 7.189, 8.192], [4.987, 9.787, 1.816], [4.751, 5.631, 6.9], [9.089, 7.564, 2.838], [8.452, 9.577, 8.183], [10.094, 0.88, 6.921], [6.812, 7.684, 0.61], [4.535, 6.66, 10.12], [1.693, 8.939, 6.21], [1.354, 7.775, 3.666], [3.247, 9.669, 3.966], [3.453, 7.638, 1.856], [5.535, 4.342, 1.112], [8.24, 2.492, 5.227], [10.041, 0.537, 4.042], [0.47, 8.127, 0.852], [3.702, 2.345, 0.769], [3.191, 10.277, 7.625], [6.154, 2.048, 1.959], [5.624, 1.374, 5.162], [8.002, 5.549, 4.656], [0.629, 9.829, 8.934], [1.463, 2.165, 8.59], [6.165, 8.002, 8.34], [4.821, 9.216, 5.918], [6.722, 2.701, 9.745], [3.956, 4.371, 9.287], [9.394, 6.311, 9.965], [9.404, 7.815, 5.394], [6.284, 3.396, 7.044], [7.338, 10.236, 0.065], [2.242, 4.854, 7.504], [6.765, 8.612, 3.48], [7.844, 4.861, 1.992], [3.203, 4.012, 4.92], [3.488, 7.569, 7.692], [9.004, 5.844, 7.075], [5.886, 3.91, 3.83]], "Si": [[4.508, 0.428, 8.415], [8.314, 6.624, 5.809], [9.684, 0.139, 8.365]], "Ti": [[3.037, 6.122, 8.853], [7.261, 3.227, 1.028], [5.698, 3.682, 8.666], [6.704, 9.156, 1.645], [0.537, 4.771, 6.788], [6.512, 2.901, 5.274], [4.362, 5.951, 1.536], [3.207, 5.484, 5.847], [2.918, 2.903, 9.722], [8.449, 9.002, 3.78], [5.17, 7.471, 6.662], [4.723, 3.074, 2.265]]}}, "run_times": ["melt and quench on the learned potential PET-MAD-S 1.6 (with VASP's single points, to correct its pressure), 6 runs (100 to 103 atoms): 3,008 to 3,181 s each on 4 vCPUs (Intel Xeon).", "r²SCAN+rVV10 relaxation in VASP, 6 runs (100 to 103 atoms): 377 to 1,950 s each on 16 vCPUs (AMD EPYC, Intel Xeon).", "r²SCAN response to a field in VASP, 4 runs (100 to 103 atoms): 650 to 1,334 s each on 16 vCPUs (AMD EPYC, Intel Xeon).", "r²SCAN+rVV10 force constants in VASP, 4 runs (100 to 103 atoms): 459 to 745 s each on 16 vCPUs (AMD EPYC, Intel Xeon).", "r²SCAN+rVV10 elastic constants in VASP, 6 runs (100 to 103 atoms): 640 to 1,030 s each on 16 vCPUs (AMD EPYC, Intel Xeon).", "HSE06 levels in VASP, 4 runs (100 to 103 atoms): 133 to 236 s each on 16 vCPUs (AMD EPYC, Intel Xeon).", "r²SCAN optical spectrum in VASP, 4 runs (100 to 103 atoms): 321 to 636 s each on 16 vCPUs (Intel Xeon)."]}